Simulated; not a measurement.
{"material": "amorphous Ta₁O₁.₈₂N₀.₄₅ on 4H-SiC", "family": "amorphous insulators on GaN and silicon carbide", "design": {"channel": "4H-SiC", "host": "Ta", "guest": null, "share": 0.2, "nitrogen": 0.2}, "what": "one cell of amorphous Ta₁O₁.₈₂N₀.₄₅", "formula": "Ta30N14O54", "method": "Quenched from the melt with the learned potential PET-MAD, which also gave the vibrations, and relaxed with its cell in r²SCAN (our DFT code). The gap with vibrations is from one snapshot, so its difference from the gap at rest is noisy. A gap is at Γ. It passes over one filled level for every 20 anions, and up to as many empty ones that are spread over fewer than ten atoms. The optical permittivity is from r²SCAN in VASP.", "check_against_measurements": {"summary": "Barriers for holes were compared with 18 photoemission values from three groups, mostly of simple oxides on GaN. A change of insulator within one group's values was 0.63 eV off, against 1.03 eV for predicting no change, but among the metal oxides alone it was hardly better than predicting no change. Barriers for electrons failed the same check (1.6 eV off, no better than no change), and oxynitrides, the interface's own dipole and the other properties are unchecked.", "properties": {"barrier for holes": {"bar": "missed, with an error in a change of 0.63 eV, where 0.5 was allowed and predicting no change gives 1.03", "least_change_taken_as_resolved": "0.65 eV"}}, "failed": {"barrier for electrons": "an error in a change of 1.63 eV, against a bar of 0.50 and 1.60 for predicting no change"}}, "known_limit": "Against 12 measured cases on GaN and SiC, ten of this method's conduction edges were within about 0.8 eV, as often high as low. MgO's was about 3 eV too low, and that of an oxide of Al and Ti 1.5 eV too high. So a change in the barrier for electrons between insulators was no better than predicting none.", "caveats": ["By our own rule, a cell is partly crystallised if its cations' strongest Bragg peak is over half a perfect crystal's. Glassy ones have 0.15 to 0.4 of it, and some lie between.", "The hybrid's gaps of these glasses can miss those of real films by about 2 eV either way. Silica's is 9.9 eV against a measured 8.9 (Afanas'ev and Stesmans, 2000), and MgO's barriers on GaN are 2.3 eV for holes and 0.1 for electrons, against a measured 1.2 and 2.8 (Supardan and colleagues, 2019)."], "quench_ps": 13.8, "partly_crystallised": false, "density_g_cm3": 7.345, "optical_permittivity_zz": 4.918, "gap_ev": {"r2scan": 3.143, "hse06": 3.983, "dielectric_dependent_pbe0": 4.368, "dielectric_dependent_pbe0_with_vibrations": 4.138}, "cations": {"Ta": {"anions_around": 5.467, "median_bond_angstrom": 1.976}}, "largest_force_left_ev_angstrom": 0.045, "structure_from_learned_potential": {"lattice_angstrom": [[11.338, 0.0, 0.0], [0.0, 11.338, 0.0], [0.0, 0.0, 11.338]], "sites_fractional": [["O", 0.3302, 0.3326, 0.8592], ["Ta", 0.0459, 0.9815, 0.1723], ["N", 0.1229, 0.7956, 0.8013], ["O", 0.935, 0.3463, 0.3699], ["Ta", 0.7113, 0.1598, 0.6598], ["O", 0.827, 0.9444, 0.9615], ["N", 0.9413, 0.0953, 0.2711], ["Ta", 0.8708, 0.347, 0.5339], ["O", 0.6307, 0.8811, 0.1129], ["O", 0.2508, 0.4012, 0.0749], ["Ta", 0.8819, 0.5668, 0.0129], ["O", 0.8289, 0.2052, 0.9891], ["O", 0.4428, 0.4302, 0.6205], ["O", 0.0345, 0.8707, 0.0475], ["N", 0.6608, 0.7721, 0.8539], ["Ta", 0.7299, 0.8071, 0.0022], ["Ta", 0.2957, 0.0864, 0.2977], ["Ta", 0.1514, 0.7594, 0.3618], ["N", 0.6117, 0.2269, 0.8167], ["Ta", 0.1589, 0.2901, 0.6641], ["O", 0.7586, 0.668, 0.0884], ["O", 0.0364, 0.0175, 0.8156], ["O", 0.3973, 0.4295, 0.3991], ["Ta", 0.0235, 0.4623, 0.2839], ["N", 0.1865, 0.7036, 0.2086], ["O", 0.2072, 0.0069, 0.1771], ["O", 0.3138, 0.228, 0.6615], ["O", 0.4268, 0.8214, 0.2044], ["O", 0.9763, 0.9927, 0.544], ["O", 0.3046, 0.7148, 0.9819], ["O", 0.3752, 0.0901, 0.4532], ["N", 0.779, 0.4507, 0.9527], ["Ta", 0.177, 0.4148, 0.9299], ["N", 0.7919, 0.715, 0.5344], ["N", 0.5028, 0.8578, 0.4427], ["N", 0.0879, 0.2823, 0.8319], ["O", 0.2323, 0.5461, 0.8492], ["O", 0.8081, 0.1741, 0.5187], ["O", 0.9539, 0.4808, 0.5588], ["O", 0.2596, 0.6416, 0.4334], ["Ta", 0.3702, 0.944, 0.5197], ["Ta", 0.3337, 0.7009, 0.1425], ["Ta", 0.0703, 0.8906, 0.6479], ["N", 0.0283, 0.2416, 0.5648], ["O", 0.7196, 0.5615, 0.7318], ["N", 0.1911, 0.4416, 0.6036], ["Ta", 0.9775, 0.154, 0.8857], ["O", 0.1833, 0.4447, 0.2941], ["Ta", 0.7807, 0.723, 0.7239], ["Ta", 0.45, 0.3099, 0.7522], ["O", 0.6719, 0.775, 0.3194], ["O", 0.6548, 0.0419, 0.2975], ["O", 0.2196, 0.9457, 0.6145], ["O", 0.7502, 0.253, 0.2103], ["O", 0.8944, 0.8627, 0.7301], ["O", 0.939, 0.5493, 0.1705], ["O", 0.5556, 0.5795, 0.4732], ["Ta", 0.6858, 0.1192, 0.925], ["Ta", 0.555, 0.3933, 0.4838], ["O", 0.6586, 0.0102, 0.668], ["O", 0.5343, 0.4394, 0.8258], ["O", 0.7986, 0.3324, 0.6944], ["Ta", 0.7006, 0.4206, 0.8127], ["O", 0.2613, 0.8869, 0.3885], ["O", 0.4784, 0.3147, 0.1814], ["O", 0.4083, 0.8087, 0.8102], ["O", 0.7218, 0.4152, 0.4827], ["Ta", 0.9463, 0.6497, 0.5365], ["O", 0.5687, 0.2699, 0.3773], ["O", 0.0107, 0.3364, 0.1575], ["O", 0.5758, 0.2646, 0.6046], ["O", 0.5841, 0.99, 0.8913], ["O", 0.8229, 0.1254, 0.7904], ["O", 0.2786, 0.2381, 0.257], ["Ta", 0.3136, 0.5312, 0.5428], ["N", 0.8844, 0.7115, 0.9105], ["Ta", 0.5652, 0.9004, 0.2719], ["N", 0.0705, 0.77, 0.5355], ["Ta", 0.6228, 0.7299, 0.4742], ["O", 0.3221, 0.6511, 0.6621], ["O", 0.0196, 0.6082, 0.378], ["O", 0.1468, 0.0981, 0.3988], ["O", 0.9333, 0.6417, 0.7007], ["O", 0.6169, 0.7796, 0.6433], ["Ta", 0.9768, 0.8501, 0.8903], ["Ta", 0.3444, 0.3997, 0.2253], ["Ta", 0.9075, 0.2127, 0.1505], ["Ta", 0.2698, 0.7096, 0.8145], ["O", 0.4016, 0.5548, 0.1822], ["Ta", 0.5488, 0.8848, 0.766], ["O", 0.0345, 0.494, 0.9636], ["O", 0.6066, 0.1526, 0.0623], ["O", 0.0323, 0.8697, 0.2976], ["O", 0.4503, 0.0581, 0.2354], ["Ta", 0.9936, 0.118, 0.4439], ["O", 0.4442, 0.9732, 0.6627], ["Ta", 0.5974, 0.1891, 0.2304], ["N", 0.0178, 0.1145, 0.0453]]}, "structure_after_r2scan": {"lattice_angstrom": [[10.915, 0.148, 0.031], [0.148, 11.533, 0.211], [0.031, 0.211, 11.659]], "sites_fractional": [["O", 0.3384, 0.3213, 0.8582], ["Ta", 0.0437, 0.988, 0.1774], ["N", 0.119, 0.8012, 0.8089], ["O", 0.9143, 0.4043, 0.3667], ["Ta", 0.718, 0.1646, 0.6658], ["O", 0.8083, 0.9503, 0.9466], ["N", 0.946, 0.1077, 0.2738], ["Ta", 0.8675, 0.3529, 0.5162], ["O", 0.6335, 0.8631, 0.1138], ["O", 0.2493, 0.3852, 0.065], ["Ta", 0.8821, 0.5641, 0.9988], ["O", 0.8302, 0.1984, 0.9911], ["O", 0.4476, 0.4121, 0.5991], ["O", 0.0193, 0.884, 0.0549], ["N", 0.6524, 0.773, 0.8506], ["Ta", 0.7236, 0.7931, 0.9952], ["Ta", 0.295, 0.0872, 0.2967], ["Ta", 0.1498, 0.7579, 0.3683], ["N", 0.6143, 0.2269, 0.8127], ["Ta", 0.1537, 0.3048, 0.6554], ["O", 0.7319, 0.6437, 0.0632], ["O", 0.0421, 0.0221, 0.8383], ["O", 0.4211, 0.4075, 0.3667], ["Ta", 0.024, 0.4923, 0.2708], ["N", 0.1863, 0.6932, 0.2221], ["O", 0.2116, 0.9988, 0.186], ["O", 0.3076, 0.2328, 0.6607], ["O", 0.4294, 0.8055, 0.2163], ["O", 0.9733, 0.9958, 0.5564], ["O", 0.2931, 0.7308, 0.995], ["O", 0.3712, 0.0936, 0.4491], ["N", 0.7876, 0.4419, 0.9388], ["Ta", 0.1892, 0.4121, 0.9187], ["N", 0.7941, 0.7067, 0.5441], ["N", 0.5117, 0.8759, 0.4441], ["N", 0.0897, 0.2888, 0.823], ["O", 0.2558, 0.5506, 0.8629], ["O", 0.8101, 0.1818, 0.5183], ["O", 0.9459, 0.4729, 0.581], ["O", 0.2617, 0.633, 0.4437], ["Ta", 0.3679, 0.95, 0.5196], ["Ta", 0.3347, 0.6953, 0.1481], ["Ta", 0.0656, 0.8771, 0.6471], ["N", 0.0314, 0.2527, 0.5367], ["O", 0.7268, 0.572, 0.738], ["N", 0.2047, 0.4547, 0.6223], ["Ta", 0.9869, 0.1642, 0.8929], ["O", 0.1864, 0.4473, 0.2815], ["Ta", 0.7831, 0.7302, 0.7274], ["Ta", 0.4554, 0.3053, 0.7451], ["O", 0.6691, 0.7591, 0.3321], ["O", 0.6758, 0.0203, 0.272], ["O", 0.2171, 0.9398, 0.6187], ["O", 0.7449, 0.2537, 0.2033], ["O", 0.8938, 0.8692, 0.7369], ["O", 0.9489, 0.5782, 0.1501], ["O", 0.5093, 0.6191, 0.5118], ["Ta", 0.6928, 0.1046, 0.9201], ["Ta", 0.5423, 0.3408, 0.4675], ["O", 0.6769, 0.0164, 0.7038], ["O", 0.5304, 0.4426, 0.8008], ["O", 0.7841, 0.3375, 0.6767], ["Ta", 0.7042, 0.4244, 0.8023], ["O", 0.2652, 0.8743, 0.4006], ["O", 0.4786, 0.2914, 0.1729], ["O", 0.4002, 0.8215, 0.8144], ["O", 0.695, 0.4055, 0.4676], ["Ta", 0.9517, 0.6386, 0.5496], ["O", 0.5716, 0.2159, 0.3745], ["O", 0.9919, 0.3552, 0.1679], ["O", 0.5615, 0.2266, 0.6013], ["O", 0.5636, 0.9939, 0.8973], ["O", 0.8398, 0.1442, 0.7927], ["O", 0.2666, 0.2356, 0.2538], ["Ta", 0.3349, 0.5573, 0.5669], ["N", 0.8861, 0.7205, 0.917], ["Ta", 0.5729, 0.8878, 0.2696], ["N", 0.0722, 0.766, 0.5359], ["Ta", 0.6152, 0.7395, 0.4893], ["O", 0.3181, 0.6673, 0.6772], ["O", 0.0164, 0.6146, 0.3847], ["O", 0.1479, 0.0804, 0.4026], ["O", 0.9482, 0.6523, 0.7087], ["O", 0.6278, 0.8041, 0.6461], ["Ta", 0.9763, 0.867, 0.8976], ["Ta", 0.3455, 0.3904, 0.2117], ["Ta", 0.9096, 0.2216, 0.1488], ["Ta", 0.2703, 0.717, 0.8331], ["O", 0.3994, 0.5425, 0.1635], ["Ta", 0.5452, 0.8984, 0.7718], ["O", 0.039, 0.4933, 0.9526], ["O", 0.6156, 0.1323, 0.0562], ["O", 0.0325, 0.8722, 0.3006], ["O", 0.4529, 0.0438, 0.2381], ["Ta", 0.9919, 0.1147, 0.4478], ["O", 0.4502, 0.9793, 0.6546], ["Ta", 0.6012, 0.1683, 0.2188], ["N", 0.0308, 0.1254, 0.0541]]}, "run_times": ["r²SCAN and HSE06 on the channel's crystal in our DFT code (8 atoms): 8 s on 16 vCPUs (Intel Xeon).", "melt, quench and vibrations of the glass with PET-MAD, 6 runs (98 atoms): 875 to 1,927 s each on 4 vCPUs (AMD EPYC, Intel Xeon).", "r²SCAN relaxation of the glass in our DFT code, 6 runs (98 atoms): 231 to 606 s each on 16 vCPUs (AMD EPYC, Intel Xeon).", "levels of the glass in our DFT code, once with HSE06 and twice with dielectric-dependent PBE0, 6 runs (98 atoms): 158 to 317 s each on 16 vCPUs (AMD EPYC).", "melt and quench of the insulator on the channel with PET-MAD, 10 runs (274 atoms): 662 to 1,821 s each on 16 vCPUs (AMD EPYC, Intel Xeon).", "r²SCAN relaxation of the stack in our DFT code, 10 runs (370 atoms): 206 to 547 s each on 16 vCPUs (AMD EPYC, Intel Xeon)."]}